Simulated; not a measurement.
{"film": "amorphous In₂O₃", "defect": "one added H", "method": "Plane-wave PAW DFT in VASP 6.6.1, with the potentials In_d, Ga_d_GW, Zn, O and H, at 450 eV, in a periodic amorphous cell of about 72 metal atoms, made self-consistent at the one k-point (¼, ¼, ¼). Each run begins with a rough one in PBEsol, which in a charged cell gives a BRMIX warning, as it starts from neutral atoms. Every run is a single point at a structure that r²SCAN relaxed in our DFT code, in a cell that a learned potential had quenched. A defect's structure is a minimum from a search about one site. It needn't be the lowest there, nor its charge the stable one. The cell has one defect for about 100 O, and a uniform background cancels any charge. Its O are matched to the perfect film's by the least movement, which also names any vacant site, and a distance from the defect is from the nearest of that site and its H. r²SCAN and LAK are meta-GGAs, and HSE06 is a screened hybrid. A shift is a core electron's binding energy, as XPS sees it, less its element's mean in the perfect cell. An initial-state shift has no hole, and is that of the depth of r²SCAN's 1s level, for the metals too. A shift with the hole comes from the cost in total energy of taking an electron from one atom's O 1s, In 3d, Ga 2p or Zn 2p shell and out of the cell, while the valence electrons relax, without spin, and the atoms and the other core electrons are held. That cost less the 1s level's depth is set against its mean over eight O, or two atoms of that metal, drawn at random from the perfect cell, and the difference is added to the initial-state shift. A defect's cell is aligned with the perfect one on the levels of the half of the atoms that lie furthest from the defect. The atoms described are any hydroxyl's O, the nearest metal to any H on metal and, where electrons are trapped, the nearby metal or pair of metals whose spheres gain most s electrons in r²SCAN. Beside an H, those must also match the metals that hold the electrons in our DFT code. If that leaves no O or no metal, the most changed one is added, which is that within 4 Å whose 1s level the defect moves most, up or down. In, Ga and Zn count as bonded to O within 2.65, 2.35 and 2.5 Å, and to H within 2.45, 2.2 and 2.25, and H to O within 1.3.", "film's_making": "The film is modelled by 7 cubic, periodic and stoichiometric cells of 180 atoms, with no surface and no hydrogen of their own. A learned potential cooled each from a melt, at 30 K/ps from 1,900 to 700 K, at no pressure. Most compositions were cooled more slowly, but those like this one then tend to crystallise. 5 more of this film's cells were dropped for beginning to crystallise. r²SCAN relaxed the cells to zero pressure, though a cube keeps a shear stress of about 1 GPa, and aged them: it put a vacancy (neutral, and +2) or a proton at each O, or a hydride beside each metal atom, relaxed, undid that and relaxed again, and kept any form that was over 0.04 eV lower with no O–O or metal–metal bond. A wider search can still find lower ones. A sputtered or ALD film isn't made so, and its structure may differ.", "known_errors": "An initial-state shift can have the wrong sign beside a defect: in our first 450 or so defects, r²SCAN's hole added 0.4 to 1.0 eV at a hydroxyl, and took 0.3 to 1.0 eV from a metal with trapped electrons, 0.2 ± 0.1 from a hydride's metal and 0.1 ± 0.2 from an O beside a vacancy. Beside a charged defect that was alone, with no free carriers, the shifts would be roughly 0.2 eV higher for each positive charge and lower for each negative one, which can be 100% of them, and that isn't added. The few drawn atoms leave the zero of the shifts with a hole unsure by about 0.04 eV, or 8% of a shift of 0.5 eV. In five defects' cells, a cutoff of 600 eV or four k-points moved r²SCAN's shifts by at most 0.01 eV, or 2% of their mean size. Between gases, such shifts were within about 5% of those of PySCF with all electrons, though each metal had only two or three gases. No larger cell was tried, and no second code has repeated a film.", "lab_check": "Against hydroxyls' measured O 1s shifts in eight crystalline hydroxides and oxyhydroxides, r²SCAN's were 14% (0.16 eV) off on average, mostly too small, which passes our bar of 25%. LAK's and HSE06's were 12% off. In amorphous InGaZnO₄, ZnGa₂O₄ and ZnAl₂O₄, seven separations of O 1s from a metal's line, less the same in that metal's own oxide, were 92% (0.23 eV) off in r²SCAN, which misses that bar, though the sources themselves scatter by 0.1 to 0.3 eV. The shifts of metal–metal bonds in GaSe and InSe had the right sign and were 33% too small, but are too few for a test. No shift at a vacancy or a hydride was checked.", "series": "XPS shifts: added H atoms in amorphous In₂O₃", "cell": {"name": "cell 3, site 100", "atoms_with_no_defect": "In72 O108", "side_Å": 13.46, "film's_density_g/cm³": 6.77}, "charge": "+1", "hydrogen_is": "a hydroxyl", "atoms_within_4_Å_of_the_defect_or_described_below,_by_their_numbers_in_this_cell,_xyz_in_Å": "H 180: 0.00 0.00 0.00; O 89: 0.93 -0.32 -0.02; O 123: -1.82 0.76 0.28; In 57: 2.51 1.10 -0.06; O 100: -1.65 -1.48 -1.75; O 131: -0.22 0.49 2.78; In 50: 1.69 -2.26 -0.32; O 167: -1.54 -1.90 1.82; O 81: -1.05 1.11 -2.71; In 29: -2.25 -0.02 2.18; In 51: -2.75 0.37 -1.63; In 54: -1.74 -2.74 -0.07; In 59: 1.18 -0.99 2.90; O 141: 1.99 1.71 -2.14; O 165: 1.88 2.53 1.32; In 62: -0.39 -0.85 -3.33; In 18: -1.98 2.80 0.49; O 116: 1.70 -2.63 1.71; In 67: 0.25 2.78 -2.39; O 110: 0.16 -3.63 -0.72; O 98: 3.65 -0.44 1.02; O 118: -0.46 3.89 -0.71", "about_this_form": ["The film doesn't go back once this defect is undone, so its changes include a lasting rearrangement."], "atoms": [{"line": "O 1s of atom 89", "is": "a hydroxyl's O", "neighbours_(and_how_many_O_each_metal_has)": "In at 2.10 Å (4 O), In at 2.13 Å (5 O); H at 0.983 Å", "from_the_defect_Å": 0.98, "in_the_perfect_film": "In at 2.04 Å (4 O), In at 2.09 Å (5 O), In at 2.14 Å (4 O)", "moved_from_there_Å": 0.67, "initial-state_shift_in_r²SCAN_eV": 1.12, "of_which_the_change_from_the_perfect_film_eV": 1.13, "shift_with_the_hole_eV": {"r²SCAN": 1.89, "LAK": 2.04, "HSE06": 1.92}}, {"line": "In 3d of atom 50", "is": "the most changed metal within 4 Å", "neighbours": "O at 2.04, 2.06, 2.09 and 2.10 Å; nearest metal In at 3.29 Å", "from_the_defect_Å": 2.84, "in_the_perfect_film": "O at 2.04, 2.05, 2.09 and 2.14 Å; nearest metal In at 3.18 Å", "moved_from_there_Å": 0.18, "initial-state_shift_in_r²SCAN_eV": 0.81, "of_which_the_change_from_the_perfect_film_eV": 0.48, "shift_with_the_hole_eV": {"r²SCAN": 0.86, "LAK": 0.86, "HSE06": 0.93}}], "other_atoms_within_4_Å": {"columns": "the atom (and its neighbours), its distance from the defect in Å, its initial-state shift in r²SCAN, and the change in that from the perfect film, in eV", "rows": ["O 123 (In3) 1.99 0.00 0.41", "In 57 (5 O) 2.75 0.07 0.03", "O 100 (In3) 2.83 -0.05 0.09", "O 131 (In3) 2.83 -0.42 0.13", "O 167 (In3) 3.05 -0.06 0.23", "O 81 (In3) 3.11 -0.30 -0.09", "In 29 (5 O) 3.13 -0.21 0.31", "In 51 (6 O) 3.22 -0.21 0.07", "In 54 (5 O) 3.24 0.21 0.10", "In 59 (4 O, was 5 O) 3.29 0.19 0.20", "O 141 (In4) 3.39 0.08 0.05", "O 165 (In3) 3.42 -0.18 -0.02", "In 62 (5 O, was 4 O) 3.46 0.26 0.14", "In 18 (6 O) 3.46 0.12 0.04", "O 116 (In3) 3.57 0.34 0.20", "In 67 (5 O) 3.68 0.22 -0.03", "O 110 (In4) 3.71 0.90 0.23", "O 98 (In3) 3.81 0.27 0.04", "O 118 (In4) 3.98 0.63 -0.08"]}, "initial-state_shifts_in_r²SCAN_of_the_cell's_107_O_other_than_a_hydroxyl's": {"mean_change_from_the_perfect_film_of_the_11_within_4_Å_eV": 0.11, "greatest_eV": {"here": 0.9, "at_the_same_sites_in_the_perfect_film": 0.77}, "number_over_+0.8_eV": {"here": 1, "at_the_same_sites_in_the_perfect_film": 0}}, "rough_addition_to_the_shifts_beside_the_defect_if_it_were_alone,_with_no_background_or_free_carriers,_as_a_point_charge_in_the_film's_calculated_static_permittivity_eV": 0.16, "mean_seconds_for_one_hole_on_16_vCPUs,_with_the_last_two_starting_from_r²SCAN's_orbitals": {"the start in PBEsol": 344, "r²SCAN": 438, "LAK": 618, "HSE06": 2543}, "run_times": ["r²SCAN ground state, with core levels and field gradients, in VASP, 2 runs (180 to 181 atoms): 461 to 570 s each on 16 vCPUs (AMD EPYC, Intel Xeon).", "single points with a core hole in r²SCAN, then LAK, then HSE06, in VASP, 2 runs (181 atoms): 3,921 to 3,970 s each on 16 vCPUs (AMD EPYC, Intel Xeon).", "LAK ground state, with core levels and field gradients, in VASP (181 atoms): 581 s on 16 vCPUs (Intel Xeon).", "HSE06 ground state, with core levels and field gradients, in VASP (181 atoms): 2,566 s on 16 vCPUs (Intel Xeon)."]}